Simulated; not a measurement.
{"formula": "CuGaS2", "space_group": "I-42d", "property": "the elastic constants, and the bulk, shear and Young's moduli", "method": {"name": "small strains, starting from the crystal as relaxed in vdW-DF-cx", "program": "VASP 6.6.1", "run_in": "vdW-DF-cx", "as_run": ["VASP strained the relaxed crystal, in vdW-DF-cx."], "in_general": "The cell is strained slightly along each independent direction, its atoms are relaxed, and the elastic constants are read from the stresses, in the ground state's own method and magnetic order. The moduli are Hill's means for a dense polycrystal at 0 K. They say how a perfect crystal gives at first, and nothing of when it yields or breaks. Our DFT code, VASP or ABINIT gives the forces and stresses, and our own scripts fit the constants to them. Outside our DFT code they also relax the atoms, and they correct VASP's stress for its cutoff."}, "notes": ["VASP strained the relaxed crystal, in vdW-DF-cx."], "structure": {"cell": {"a": 5.31, "c": 10.521}, "sites": [["Cu", "4a", 0, 0, 0], ["Ga", "4b", 0, 0, 0.5], ["S", "8d", 0.2467, 0.25, 0.125]], "relaxed_in": "vdW-DF-cx", "starting_structure": "a measured one from the Crystallography Open Database"}, "values": {"bulk_modulus_in_GPa": 85, "shear_modulus_in_GPa": 36, "Young's_modulus_in_GPa": 94}, "notes_on_the_results": {"notes": ["Elastic constants in GPa (atoms relaxed under strains of about 1%, x along a and y in the plane of a and b): C₁₁ = 113, C₁₂ = 69.3, C₁₃ = 70.3, C₃₃ = 114, C₄₄ = 49.5, C₆₆ = 50.0.", "A polycrystal, by Hill's mean: bulk modulus 84.5 GPa, shear modulus 35.7 GPa, Young's modulus 93.9 GPa, Poisson's ratio 0.31."]}, "run_times": {"this_calculation": ["The learned potential PET-OMat, finite-difference Hessian to precondition DFT's relaxation, 4 runs (8 atoms): 10 s each on 4 vCPUs (AMD EPYC), summing to 40 s.", "VASP, vdW-DF-cx relaxation in a fixed cell for the elastic constants, 4 runs (8 atoms, 392 k-points): from 2.6 min (2 steps) to 6.2 min (3 steps) on 16 vCPUs, summing to 16 min.", "Together these used 4.3 vCPU-hours."]}}